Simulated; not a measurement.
{"formula": "PtAuSn2", "space_group": "Pmmn", "property": "Mössbauer parameters", "of": {"nucleus": "197Au"}, "method": {"name": "r²SCAN", "program": "dft", "known_error": "Those of linear gold(I) were 11 to 38% too small, and those of square-planar gold(III) up to 1.9 mm/s off, most of all where the measured one is near zero."}, "notes": ["Spin–orbit coupling is left out, which can move the gradients at and beside Pt, Au and Sn. In our tests it moved some heavy elements' by next to nothing, and Bi's in Bi₂Se₃ by over half."], "caution": "The crystal's structure or ground state is in some doubt; see the notes after the results.", "structure": {"origin_choice": 2, "cell": {"a": 3.821, "b": 4.926, "c": 9.325}, "sites": [["Pt", "2a", 0.25, 0.25, 0.1647], ["Au", "2b", 0.25, 0.75, 0.3402], ["Sn", "2b", 0.25, 0.75, 0.0415], ["Sn", "2b", 0.25, 0.75, 0.627]], "relaxed_in": "r²SCAN", "starting_structure": "a calculated one from the Alexandria database"}, "values": {"sites": {"Au": {"isomer_shift_mm_per_s": null, "quadrupole_splitting_mm_per_s": 3.37, "Vzz_1e21_V_per_m2": 31.2, "asymmetry": 0.33, "Vzz_axis": "along a"}}}, "ground_state": {"method": "r²SCAN", "program": "dft", "energy_above_hull_meV_per_atom": 62, "magnetic_order": "none"}, "notes_on_the_results": {"notes": ["The parameters are for atoms at rest. Velocities are for the γ ray of 77.3 keV. The splitting has the sign of eQVzz, for the ground level's tabulated quadrupole moment Q of +547 mb (Stone, IAEA, INDC(NDS)-0833, 2021).", "At Au the isomer shift comes out as +2.31 mm/s.", "By Löwdin's projections in the DFT code, Au's d orbitals hold 9.67 electrons, and dxy + dx²−y² − (dxz + dyz)/2 − dz² is −0.07, with z along the axis of Vzz. These counts move charge from anions to cations, so they compare only between sites with like neighbours, and to about 0.03 electron. A positive imbalance makes Vzz more positive, but uneven p orbitals, which aren't counted, often outweigh it.", "The isomer shift is against a source in Pt, from the density at the nucleus by a straight line that is fitted to the measured shifts of 12 sites. It misses those by nearly a fifth of their range, so the shift isn't given as a value.", "The remaining notes are on the crystal's structure and ground state.", "Another structure of this formula, one built by analogy with a form of PdAuSn₂, in space group P-3m1, lies 49 meV per atom below the crystal."]}, "run_times": {"this_property": ["r²SCAN single point with electric field gradients (8 atoms, 2,160 k-points): 2.6 min on 4 vCPUs (Intel Xeon).", "r²SCAN single point with electric field gradients on a coarser k-mesh as a check (8 atoms, 1,080 k-points): 68 s on 4 vCPUs (Intel Xeon).", "r²SCAN single point (8 atoms, 504 k-points): 43 s on 4 vCPUs (Intel Xeon).", "Together these used 18 vCPU-minutes."]}}